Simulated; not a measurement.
{"formula": "Ca2Y3Se6", "space_group": "C2/m", "property": "relaxed structure and formation energy", "method": {"name": "r²SCAN+rVV10", "program": "dft"}, "notes": ["A learned potential took the relaxation's first steps, and DFT finished it. No distortion of lower symmetry was looked for, except any that an order of spins or orbitals brings, so the crystal may be unstable against one.", "The hull is built from a list of measured and predicted phases of these elements, in the same method. Most of those were relaxed by a learned potential and then loosely by DFT, which in a few left the potential's cell as it was.", "In our tests the cohesive energies of 22 transition metals missed by 0.4 eV per atom on average, and a compound carries its elements' errors in proportion.", "The states at the Fermi level are averaged over about 0.1 eV.", "A label such as Y1 counts that element's sites, in the structure's order.", "The formation energy is relative to fcc Ca, hcp Y (ferromagnetic in r²SCAN+rVV10, unlike the real metal; the moments lower that metal by about 40 meV per Y atom) and trigonal Se.", "Our list of phases has no other structure of this formula, so none was compared."], "values": {"formation_energy_eV_per_atom": -2.235, "energy_above_hull_meV_per_atom": 3, "cohesive_energy_eV_per_atom": 5.3, "band_gap_eV": 0.0, "states_at_fermi_level_per_eV_per_atom": 0.24, "unenhanced_sommerfeld_coefficient_mJ_per_K2_per_mol_of_atoms": 0.57, "density_g_per_cm3": 4.67, "volume_Å3_per_atom": 26.54, "magnetic_order": "none", "dimensions_of_bonding": 3, "is_polar": false, "nearest_neighbours_Å": {"Y–Se": 2.86, "Ca–Se": 2.92}, "neighbours": {"Ca": "6 Se (4 at 2.92 and 2 at 2.93 Å) [CaSe₆ octahedron]", "Y1": "6 Se at 2.87 Å [YSe₆ octahedron]", "Y2": "6 Se (2 at 2.86 and 4 at 2.87 Å) [YSe₆ octahedron]", "Se1": "3 Y (2 at 2.86 and 1 at 2.87 Å) and 2 Ca at 2.93 Å", "Se2": "3 Y at 2.87 Å and 2 Ca at 2.92 Å"}, "lowest_mixture_of_other_formulas": [{"formula": "Y3Se4", "space_group": "C2/m", "share_of_atoms": 0.636, "formation_energy_eV_per_atom": -2.182, "structure_is_by_analogy": true}, {"formula": "CaSe", "space_group": "Fm-3m", "share_of_atoms": 0.364, "formation_energy_eV_per_atom": -2.337, "structure_is_from": "the Materials Project"}], "energy_above_that_mixture_meV_per_atom": 3}, "structure": {"cell": {"a": 7.057, "b": 12.215, "c": 7.166, "beta": 109.07}, "sites": [["Ca", "4g", 0, 0.1672, 0], ["Y", "2c", 0, 0, 0.5], ["Y", "4h", 0, 0.3348, 0.5], ["Se", "4i", 0.2516, 0, 0.2558], ["Se", "8j", 0.2466, 0.1671, 0.7422]], "relaxed_in": "r²SCAN+rVV10", "before_relaxation": {"source": "a calculated one from the Alexandria database", "space_group": "C2/m", "cell": {"a": 7.113, "b": 12.31, "c": 7.251, "beta": 109}, "sites": [["Ca", "4g", 0, 0.1672, 0], ["Y", "2c", 0, 0, 0.5], ["Y", "4h", 0, 0.3349, 0.5], ["Se", "4i", 0.251, 0, 0.2571], ["Se", "8j", 0.2458, 0.1676, 0.7411]]}}, "notes_on_the_results": {"notes": ["Through its 6 Se, Ca shares edges with 3 Ca and 6 Y, and corners with 6 Y. Through its 6 Se, each Y shares edges with 4 Ca and 6 Y, and corners with 4 Ca.", "The relaxed crystal is itself among the listed phases, one from Alexandria.", "No lower state came from starting with parallel spins."], "on_the_method": {"known_error": "On compounds with a large volume per atom in our tests, it missed measured formation enthalpies by 0.06 eV per atom and volumes by 1.7% on average. Its competing phases and elements may have used any of our builds. Put on one zero, their energies agreed within 0.13 meV per atom in nine of ten, but about one magnetic run in fifty ended in another state."}}, "run_times": {"relaxation_and_ground_state": ["The learned potential PET-MAD, first guess at the structure, which DFT may not use (11 atoms): 13 s on 4 vCPUs (Intel Xeon).", "r²SCAN+rVV10 single point (11 atoms, 32 k-points, spin-polarised): 16 s on 4 vCPUs (AMD EPYC).", "r²SCAN+rVV10 single point, 4 runs (11 atoms): from 7 s (5×5×5 k-mesh, light settings) to 13 s (288 k-points) on 16 vCPUs (AMD EPYC), summing to 39 s.", "r²SCAN+rVV10 relaxation (11 atoms, 135 k-points, 6 steps): 16 s on 16 vCPUs (AMD EPYC).", "r²SCAN+rVV10 single point with band energies (11 atoms, 180 k-points, bands at 230 k-points): 18 s on 16 vCPUs (AMD EPYC).", "Together these used 21 vCPU-minutes."]}}